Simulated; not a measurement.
{"step": "N–H + H′₂ → N–H′ + HH′", "site": "a dangling bond on N, backed by three Ga", "place": "1.1 Å into the GaN from interface 2, the N face, (000-1), of GaN under Al₂O₃", "stack": "Al₂O₃ on GaN(0001)", "series": ["the step X–H + H′₂ → X–H′ + HH′ (X is the site's own atom), at the dangling bonds in a stack of Al₂O₃ on GaN(0001)", "X–H + H′₂ → X–H′ + HH′ (X is the site's own atom), at the dangling bond that H167 leaves in a stack of Al₂O₃ on Al₀.₂₅Ga₀.₇₅N(0001), and in stacks of the same bonding, by the channel's share of Al"], "model": "The clean cell has 285 atoms and is 11.5 × 11.5 Å in the plane. It repeats 13 Å of GaN and 11 Å of amorphous Al₂O₃, with no vacuum. The cell is a periodic stack of 13 Å of GaN(0001), at its own r²SCAN lattice in the plane, and 11 Å of amorphous Al₂O₃, of about 3.2 g/cm³. The channel's two faces have 14 Ga–O, 12 N–Al, 3 N–H and 1 Ga–H bonds. The film has just enough oxygen to close every shell. The learned potentials NEP89 and PET-MAD melted the film and cooled it over about 110 ps, with restraints that kept the faces' chosen bonds, the layers and a small dipole, and hindered its crystallising. It was chosen from several such quenches for a clean gap and a weak field in the channel, in r²SCAN. r²SCAN made and undid 24 defects in it, to let it settle, and relaxed its atoms and its period. A real interface has many local structures, and this is only one model. The disorder of so small a cell leaves a built-in field of about 0.9 V/nm in the film, in HSE06, which shifts its levels with depth. The Al₂O₃ has partly ordered, following the crystal, with its O in five planes, so it is no true glass, though its band edges are taken as the glass's.", "method": "Plane-wave PAW DFT in our DFT code, with waves that fade out about a cutoff of 510 eV and end at 561, the one k-point (¼, ¼, ¼) and 0.01 eV of Gaussian smearing. A model of springs sketched routes for this step, with its possible partners and the sides from which they meet. PET-MAD and another learned potential followed those, and proposed 2 routes. The meta-GGA r²SCAN took a single point at each one's top, and relaxed the ends of each, with all atoms free in a fixed lattice. It ran a climbing-image nudged elastic band of five inner images on 2 of them, and the one with about the lowest top is given, with a preference for the named bonds and for low ends. The screened hybrid HSE06 then relaxed that route's ends and band again. The values in the double range-separated hybrid HISS are single points on HSE06's structures. The values in r²SCAN+rVV10 and the GGA RPBE are single points on r²SCAN's structures. The periodic images of each stage's fitted dipole are removed by this study's own model of layered dielectrics. Every functional's start, top and end were solved with a search for lower electronic states. This is one step at one site of one model, and another mechanism can be lower. The energies have no vibrations, tunnelling or temperature.", "known_errors": "Against 10 measured activation energies of H₂'s reaction with dangling bonds and of the H's loss, with zero-point terms, HSE06 was 0.35 eV off on average (16% of their size). That missed our marks, but beat predicting no change between like cases. The others' mean misses were: HISS 0.36 eV (17%), r²SCAN 0.39 eV (18%). At the Si and Ge of a channel, its barriers counted from H₂ in the gas were on average 0.33 eV too low (21%), and its energies to free an H atom 0.48 eV too high (18%). Some of the measured barriers count from H₂ dissolved in the oxide, which could move that first error by 0.1 eV (6%) either way. Those are all in Si, SiGe, SiC or SiO₂, and no other material's, passivant's or step's energy was checked. In 162 cases drawn at random, a wider search from another seed found a top over 0.1 eV lower in r²SCAN for 11, by up to 1.05 eV (65% of its barrier). In 124 cases, VASP's r²SCAN barrier on the same structures differed by 0.01 eV on average (0.9%).", "conventions": "The reaction energy is the end's less the start's. Each is this route's own local minimum, with the reactants or the products side by side, and their lowest form can lie well under it. Atoms keep their numbers in the clean stack, but for added ones and the site's own H, which follow those, and z runs across the layers. Each near atom is given in one periodic image, so a bond may cross the cell's edge. An IAO charge is an atom's charge in our DFT code's intrinsic atomic orbitals.", "bonds_in_HSE06": {"broken": ["N4–H286", "H287–H288"], "formed": ["N4–H287", "H286–H288"]}, "barrier_eV": {"HSE06": 1.89, "HISS": 2.08, "r²SCAN": 1.86, "r²SCAN+rVV10": 1.84, "RPBE": 1.68}, "reverse_barrier_eV": {"HSE06": 1.89, "HISS": 2.08, "r²SCAN": 1.86, "r²SCAN+rVV10": 1.84, "RPBE": 1.68}, "reaction_energy_eV": {"HSE06": 0.0, "HISS": 0.0, "r²SCAN": 0.0, "r²SCAN+rVV10": 0.0, "RPBE": 0.0}, "eV over the neutral passivated site alone and H₂ in the gas": {"start": {"HSE06": 1.42, "HISS": 1.33, "r²SCAN": 1.39, "r²SCAN+rVV10": 1.28, "RPBE": 1.89}, "top": {"HSE06": 3.31, "HISS": 3.4, "r²SCAN": 3.25, "r²SCAN+rVV10": 3.12, "RPBE": 3.57}, "end": {"HSE06": 1.42, "HISS": 1.33, "r²SCAN": 1.39, "r²SCAN+rVV10": 1.28, "RPBE": 1.88}}, "agreement_of_the_functionals": {"spread_of_the_barrier": "0.40 eV, or 21% of HSE06's barrier", "all_give_the_reaction_energy_one_sign": true}, "paths": {"HSE06": {"distance_along_it_angstrom": [0.0, 0.86, 1.79, 2.78, 3.68, 4.51, 5.4], "uncorrected_energy_eV": [0.0, 0.2, 1.9, 1.82, 0.83, 0.03, 0.0], "lengths_angstrom": {"N4–H286": [1.01, 1.02, 1.58, 2.34, 2.38, 2.48, 2.58], "N4–H287": [2.39, 2.16, 1.9, 1.8, 1.1, 1.01, 1.01], "H286–H288": [1.63, 1.97, 2.19, 1.57, 0.84, 0.74, 0.74], "H287–H288": [0.74, 0.73, 0.74, 0.76, 1.17, 1.52, 1.45]}}, "r²SCAN": {"distance_along_it_angstrom": [0.0, 0.87, 1.79, 2.73, 3.64, 4.44, 5.29], "uncorrected_energy_eV": [0.0, 0.22, 1.86, 1.82, 0.69, 0.02, 0.0], "lengths_angstrom": {"N4–H286": [1.02, 1.02, 1.62, 2.32, 2.39, 2.48, 2.58], "N4–H287": [2.39, 2.15, 1.9, 1.79, 1.09, 1.01, 1.02], "H286–H288": [1.62, 1.98, 2.17, 1.56, 0.82, 0.73, 0.73], "H287–H288": [0.73, 0.73, 0.74, 0.76, 1.2, 1.51, 1.45]}}}, "hydrogen's_vibrations_in_r²SCAN": {"moving_atoms_with_all_others_held": ["H286", "H287", "H288"], "harmonic_modes_per_cm": {"start": [429, 455, 700, 837, 878, 971, 1071, 3339, 4447], "top": [356, 539, 678, 742, 811, 950, 1359, 1384, 4330], "end": [430, 455, 699, 837, 878, 971, 1071, 3339, 4446]}, "note": "The top's unstable mode needs atoms that are held here, so it isn't among these, and the top's zero-point term keeps a mode too many.", "zero_point_energy_to_add_eV": {"barrier": {"H": -0.123, "D": -0.087}, "reverse_barrier": {"H": -0.123, "D": -0.087}, "reaction_energy": {"H": 0.0, "D": 0.0}}}, "rates": {"about": "Estimates as (kT/h) exp(−barrier/kT), with any zero-point term above, and with no entropy or tunnelling. They are for atoms that already lie as at that end, so the supply of a reactant isn't in them. A barrier under 0.15 eV has none, nor has a path with no top between its ends, or an end that is held or that lies over a dip. The isotope ratio is from the harmonic partition functions of the modes above. An error of 0.1 eV is a factor of 18 at 125 °C, and of 6 at 400 °C.", "forward at 125 °C": {"log10_per_second": {"HSE06": -9.4, "HISS": -11.9, "r²SCAN": -9.1, "r²SCAN+rVV10": -8.8, "RPBE": -6.8}, "spread_in_decades": 5.1, "rate_over_that_with_D_for_every_moving_H": 2.7}, "forward at 400 °C": {"log10_per_second": {"HSE06": -0.1, "HISS": -1.5, "r²SCAN": 0.1, "r²SCAN+rVV10": 0.3, "RPBE": 1.5}, "spread_in_decades": 3.0, "rate_over_that_with_D_for_every_moving_H": 1.7}, "reverse at 125 °C": {"log10_per_second": {"HSE06": -9.4, "HISS": -11.9, "r²SCAN": -9.1, "r²SCAN+rVV10": -8.8, "RPBE": -6.8}, "spread_in_decades": 5.1, "rate_over_that_with_D_for_every_moving_H": 2.7}, "reverse at 400 °C": {"log10_per_second": {"HSE06": -0.1, "HISS": -1.5, "r²SCAN": 0.1, "r²SCAN+rVV10": 0.3, "RPBE": 1.5}, "spread_in_decades": 3.0, "rate_over_that_with_D_for_every_moving_H": 1.7}}, "electrons_in_HSE06": {"gap of GaN, eV": 3.21, "start": {"iao_charges": {"H286": 0.29, "H287": -0.02, "H288": 0.05, "N4": -0.83}}, "top": {"iao_charges": {"H286": 0.35, "H287": 0.06, "H288": -0.02, "N4": -0.9}}, "end": {"iao_charges": {"H286": 0.05, "H287": 0.29, "H288": -0.02, "N4": -0.83}}}, "ends_in_HSE06": {"start": [{"atom": "H286", "bonds_angstrom": {"N4": 1.013}}, {"atom": "H287", "bonds_angstrom": {"H288": 0.737}}, {"atom": "H288", "bonds_angstrom": {"H287": 0.737}}, {"atom": "N4", "bonds_angstrom": {"H286": 1.013, "Ga19": 1.936, "Ga22": 1.94, "Ga18": 1.95}, "bond_angles_degrees": [102.0, 104.1, 105.5, 114.0, 114.1, 115.2]}], "end": [{"atom": "H286", "bonds_angstrom": {"H288": 0.737}}, {"atom": "H287", "bonds_angstrom": {"N4": 1.013}}, {"atom": "H288", "bonds_angstrom": {"H286": 0.737}}, {"atom": "N4", "bonds_angstrom": {"H287": 1.013, "Ga19": 1.936, "Ga22": 1.94, "Ga18": 1.95}, "bond_angles_degrees": [102.0, 104.1, 105.6, 114.0, 114.1, 115.2]}]}, "near_atoms_in_HSE06_angstrom": {"start": {"H288": [0.36, 0.42, 0.12], "H287": [-0.35, 0.53, 0.29], "O245": [1.83, -0.69, -0.19], "H286": [0.06, 1.01, 1.6], "O205": [0.37, 0.89, -2.05], "O264": [-2.21, 0.53, 0.04], "Al223": [0.92, -2.12, 0.4], "O190": [-0.79, -2.11, -0.15], "Al195": [-1.55, 0.91, -1.67], "Al226": [-2.22, -1.25, 0.47], "N4": [0.03, 0.97, 2.61], "Al224": [1.63, -0.44, -2.13], "O242": [0.71, 2.92, 0.0], "Ga18": [-0.43, -0.88, 3.05], "O282": [-1.22, 2.72, -1.37], "Al280": [3.19, 0.13, 0.54], "Al273": [0.61, 2.69, -1.82], "Ga22": [1.84, 1.46, 3.09], "Ga19": [-1.33, 2.26, 3.1], "N33": [-0.43, -0.86, 4.99], "N37": [1.79, 1.45, 5.02], "N34": [-1.31, 2.22, 5.03], "Ga49": [0.01, 0.93, 5.63]}, "top, those over 0.1 Å from the start": {"H288": [0.0, 0.0, 0.0], "H287": [-0.16, 0.26, 0.67], "H286": [0.4, 1.88, 1.04], "O190": [-0.81, -2.21, -0.17], "N4": [0.08, 1.09, 2.37], "O242": [0.67, 2.65, 0.26], "Ga18": [-0.38, -0.74, 2.94]}, "end, those over 0.1 Å from the start": {"H288": [-0.35, 0.53, 0.29], "H287": [0.06, 1.01, 1.6], "H286": [0.36, 0.42, 0.12]}}, "other_routes_in_r²SCAN": ["It came to the given one's energies again."], "run_times": ["r²SCAN relaxation in our DFT code (285 atoms): 92 s on 16 vCPUs (AMD EPYC).", "r²SCAN single point with a search for lower states in our DFT code (285 atoms): 141 s on 16 vCPUs (AMD EPYC).", "sketches of the reaction's routes from a model of springs: 3 s on 2 vCPUs (Intel Xeon).", "searches for saddles and their ends with a learned potential, and not DFT (287 atoms): 21 s on one shared H100.", "r²SCAN single point in our DFT code, 2 runs (287 atoms): 105 to 130 s each on 16 vCPUs (Intel Xeon).", "r²SCAN relaxation of a reaction's end in our DFT code, 2 runs (287 atoms): 167 to 246 s each on 16 vCPUs (AMD EPYC 9755, Intel Xeon).", "search of the reaction's routes with the learned potential PET-MAD (287 atoms): 1,769 s on 16 vCPUs (AMD EPYC).", "r²SCAN relaxation of a reaction's end in our DFT code, 2 runs (287 atoms): 16 to 25 s each on one H100.", "r²SCAN elastic band in our DFT code, 2 runs (287 atoms): 78 to 107 s each on one H100.", "r²SCAN single point with a search for lower states in our DFT code, 3 runs (287 atoms): 12 to 13 s each on one H100.", "HSE06 relaxation in our DFT code (285 atoms): 342 s on 16 vCPUs (AMD EPYC).", "HSE06 single point with a search for lower states in our DFT code (285 atoms): 611 s on 32 vCPUs (AMD EPYC).", "HSE06 relaxation of a reaction's end in our DFT code, 2 runs (287 atoms): 14 to 19 s each on one H100.", "HSE06 elastic band in our DFT code (287 atoms): 119 s on one H100.", "HSE06 single point with a search for lower states in our DFT code, 3 runs (287 atoms): 39 to 55 s each on one H100.", "HISS single point with a search for lower states in our DFT code, 3 runs (287 atoms): 53 to 54 s each on one H100.", "HISS single point with a search for lower states in our DFT code (285 atoms): 607 s on 32 vCPUs (AMD EPYC).", "RPBE single point with a search for lower states in our DFT code, 3 runs (287 atoms): 11 to 14 s each on one H100.", "RPBE single point with a search for lower states in our DFT code (285 atoms): 323 s on 16 vCPUs (Intel Xeon).", "r²SCAN+rVV10 single point with a search for lower states in our DFT code, 3 runs (287 atoms): 12 to 16 s each on one H100.", "r²SCAN+rVV10 single point with a search for lower states in our DFT code (285 atoms): 280 s on 16 vCPUs (Intel Xeon).", "r²SCAN displacements of hydrogen in our DFT code, 3 runs (287 atoms): 1,035 to 1,171 s each on 16 vCPUs (AMD EPYC, Intel Xeon)."]}